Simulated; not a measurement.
{"formula": "Sc4Ru7Si6", "space_group": "Im-3m", "property": "electric field gradients and quadrupole couplings", "method": {"name": "r²SCAN", "program": "dft", "known_error": "In our tests on 74 crystals, 83 quadrupole couplings of various elements lay typically 10% from the measured ones, and within 25% four times in five, though small ones can be far off."}, "notes": ["The gradients are for atoms at rest. Vzz is the tensor's principal value of largest size. A coupling is the size of eQVzz/h, for the isotope's tabulated quadrupole moment Q (Stone, IAEA, INDC(NDS)-0833, 2021). A site's number counts its element's sites in the structure's order."], "values": {"sites": {"Sc": {"Vzz_1e21_V_per_m2": 5.7, "asymmetry": 0.0, "Vzz_axis": "along ⟨111⟩", "isotope": "45Sc", "quadrupole_coupling_size_MHz": 30.3, "highest_NQR_line_MHz": 6.5}, "Ru1": {"Vzz_1e21_V_per_m2": 0.0}, "Ru2": {"Vzz_1e21_V_per_m2": -1.54, "asymmetry": 0.0, "isotope": "101Ru", "quadrupole_coupling_size_MHz": 17.2, "highest_NQR_line_MHz": 5.15}, "Si": {"Vzz_1e21_V_per_m2": 0.87, "asymmetry": 0.0}}}, "structure": {"cell": {"a": 7.99}, "sites": [["Sc", "8c", 0.25, 0.25, 0.25], ["Ru", "2a", 0, 0, 0], ["Ru", "12d", 0.25, 0, 0.5], ["Si", "12e", 0.3138, 0, 0]], "relaxed_in": "r²SCAN", "starting_structure": "a calculated one from the Alexandria database"}, "ground_state": {"method": "r²SCAN", "program": "dft", "energy_above_hull_meV_per_atom": 99, "magnetic_order": "none"}, "notes_on_the_results": {"notes": ["Among the atoms of Sc, Vzz lies along 4 different directions.", "At Ru2 and Si, a coarser mesh of k-points may change the gradient by up to a quarter, or by 0.04 × 10²¹ V/m² where it is small."]}, "run_times": {"this_property": ["r²SCAN single point with electric field gradients, 2 runs (17 atoms): 24 s (9×9×9 k-mesh) and 25 s (7×7×7 k-mesh) on 4 vCPUs (Intel Xeon)."]}}